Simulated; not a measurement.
{"formula": "CsGdHgS3", "space_group": "Cmcm", "property": "Mössbauer parameters", "of": {"nucleus": "155Gd"}, "method": {"name": "r²SCAN+rVV10", "program": "dft", "known_error": "In our tests its isomer shifts missed 17 measured ones by 0.02 mm/s on average, of a range of 0.7."}, "notes": ["The parameters are for atoms at rest. Velocities are for the γ ray of 86.5 keV. The coupling is eQVzz, for the ground level's tabulated quadrupole moment Q of +1270 mb (Stone, IAEA, INDC(NDS)-0833, 2021).", "The isomer shift is against a source in SmPd₃, from the density at the nucleus by a straight line that is fitted to the measured shifts of 17 sites. Thirteen of those sites are in closely related silicides, and none is in an oxide. In our tests on three metals, Vzz was 0.4 to 1.6 times the measured one.", "Spin–orbit coupling is left out, which can move the gradients at and beside Gd and Hg. In our tests it moved some heavy elements' by next to nothing, and Bi's in Bi₂Se₃ by over half.", "The gradients are those of the magnetic state, whose order, uneven filling of the orbitals or slight distortion can give a site a gradient or an asymmetry that the structure's symmetry forbids.", "The remaining notes are on the crystal's structure and ground state.", "The gap in r²SCAN+rVV10 is typically 20 to 30% too narrow, by our tests.", "r²SCAN+rVV10 can choose the wrong magnetic order, or give one to a crystal that really has none."], "structure": {"cell": {"a": 4.145, "b": 15.344, "c": 10.726}, "sites": [["Cs", "4c", 0, 0.2629, 0.25], ["Gd", "4a", 0, 0, 0], ["Hg", "4c", 0, 0.5533, 0.25], ["S", "4c", 0, 0.9454, 0.25], ["S", "8f", 0, 0.3799, 0.541]], "relaxed_in": "r²SCAN+rVV10", "starting_structure": "a calculated one, made by putting other elements into a structure from the Materials Project or the Crystallography Open Database and relaxing it with the learned potential PET-OMat"}, "values": {"sites": {"Gd": {"isomer_shift_mm_per_s": 0.54, "quadrupole_coupling_mm_per_s": 3.06, "Vzz_1e21_V_per_m2": 6.95, "asymmetry": 0.5, "Vzz_axis": "at 37° to its shortest bond (to S)"}}}, "ground_state": {"method": "r²SCAN+rVV10", "program": "dft", "energy_above_hull_meV_per_atom": 1, "magnetic_order": "antiferromagnetic"}, "notes_on_the_results": {"notes": ["No hyperfine field is given, since in our tests at Eu and Gd its contact part was 3 to 8 times the whole measured field."]}, "run_times": {"this_property": ["r²SCAN+rVV10 single point with electric field gradients (24 atoms, 72 k-points, spin-polarised): 1.7 min on 16 vCPUs (Intel Xeon)."]}}